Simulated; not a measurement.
{"formula": "ScPd8In2", "space_group": "C2/m", "property": "Bader charges", "method": {"name": "r²SCAN, with Bader's analysis of the density", "program": "our DFT code", "known_error": "In our tests on over 100 crystals, our DFT code's and VASP's mean charges of an element differed by 0.01 e in the median, and by about 0.3 e at most, in perchlorates, where our DFT code's match a calculation with all the electrons."}, "notes": ["Sites are numbered by element in the order of the structure's list, and are given only where an element's atoms differ by 0.05 e or more.", "A Bader charge is not an oxidation state: in a salt it's usually smaller, and in an alloy it also counts how the atoms share the space.", "Our own script averages the atoms' charges, and gives any maximum of the density on a bond between two like atoms of a non-metal or metalloid to those atoms.", "Electrons between the atoms, as in an electride, count as an atom's unless the density has a maximum there."], "structure": {"cell": {"a": 14.195, "b": 4.112, "c": 6.376, "beta": 107.66}, "sites": [["Sc", "2a", 0, 0, 0], ["Pd", "4i", 0.0935, 0, 0.4541], ["Pd", "4i", 0.1769, 0, 0.9129], ["Pd", "4i", 0.3612, 0, 0.8148], ["Pd", "4i", 0.4606, 0, 0.2746], ["In", "4i", 0.2796, 0, 0.344]], "relaxed_in": "r²SCAN", "starting_structure": "a calculated one from the Alexandria database"}, "values": {"mean_charges_e": {"Sc": 1.68, "Pd": -0.4, "In": 0.74}, "charges_of_unlike_sites_e": {"Pd1": -0.38, "Pd2": -0.38, "Pd3": -0.46, "Pd4": -0.36}, "mean_basin_volumes_Å3": {"Sc": 10.0, "Pd": 17.1, "In": 15.2}}, "ground_state": {"method": "r²SCAN", "program": "our DFT code", "energy_above_hull_meV_per_atom": 61, "magnetic_order": "none"}, "run_times": {"this_property": ["Our DFT code, r²SCAN single point with Bader charges (11 atoms, 540 k-points): 17 s on 16 vCPUs (AMD EPYC)."]}}